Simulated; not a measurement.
{"formula": "LaMoO5", "space_group": "P2_1/c", "property": "spin–orbit splittings at the band edges", "method": {"name": "r²SCAN with spin–orbit coupling", "program": "dft", "known_error": "In our tests on 11 semiconductors with no atom heavier than tellurium, r²SCAN's split-off energies were typically 5% under the measured ones (in Carrier and Wei, arXiv:cond-mat/0403409), while its gaps are usually too narrow, and its spin splittings have had only one test against measurement (Sakano et al., arXiv:1205.3005)."}, "notes": ["The bands, and so the gap, were made self-consistent with spin–orbit coupling, with no atom moved.", "The crystal has an inversion, which with time reversal keeps every level twofold, so no band's spins are split.", "Coordinates of k are in the reciprocal axes of the conventional cell.", "The remaining notes are on the crystal's structure and ground state.", "The gap in r²SCAN is typically 20 to 30% too narrow, by our tests."], "values": {"r²SCAN_gap_without_the_coupling_eV": 2.61, "r²SCAN_gap_with_the_coupling_eV": 2.61, "valence_top_at": "near k = (0.21, 0.08, −0.17)", "conduction_bottom_at": "near k = (0.02, 0.04, −0.5)", "valence_spin_splitting_meV": 0, "valence_spin_splitting_coefficient_α_eV_Å": 0, "conduction_spin_splitting_meV": 0, "conduction_spin_splitting_coefficient_α_eV_Å": 0}, "structure": {"cell": {"a": 5.417, "b": 13.11, "c": 7.163, "beta": 115.57}, "sites": [["La", "4e", 0.1591, 0.0686, 0.2844], ["Mo", "4e", 0.4157, 0.1329, 0.8544], ["O", "4e", 0.0466, 0.5516, 0.9859], ["O", "4e", 0.2142, 0.0564, 0.9497], ["O", "4e", 0.2844, 0.6601, 0.4278], ["O", "4e", 0.2613, 0.2495, 0.2577], ["O", "4e", 0.4842, 0.5749, 0.8299]], "relaxed_in": "r²SCAN", "starting_structure": "a calculated one from the Alexandria database"}, "ground_state": {"method": "r²SCAN", "program": "dft", "energy_above_hull_meV_per_atom": 59, "magnetic_order": "none"}, "notes_on_the_results": {"notes": ["Without the coupling, neither edge is a threefold level that lies clear of the other bands, so no split-off energy is given."]}, "run_times": {"this_property": ["r²SCAN+SOC single point with band energies (28 atoms, 24 k-points, with a search for the band edges over many further k-points): 27 s on 16 vCPUs (AMD EPYC)."]}}